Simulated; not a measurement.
{"material": "amorphous Si₇₅B₁₃Al₁₂ oxynitride with 16% N", "family": "silicate glasses and oxynitrides", "design": {"base": "Si", "second": "Al", "second_percent": 12, "third": "B", "third_percent": 13, "fourth": null, "fourth_percent": 0, "nitrogen": 16}, "nominal_atomic_percent": {"Al": 4.39, "B": 4.75, "N": 10.15, "O": 53.3, "Si": 27.41}, "method": "The learned potential PET-MAD-S 1.6 cooled 6 melts of about 100 atoms (starting temperature 4000 to 4500 K) at 110 to 120 K/ps, with its pressure corrected to DFT's, to 45% of their starting temperature, and then to 300 K in a few ps. r²SCAN+rVV10 then relaxed each glass's atoms and volume at 0 K. Springs kept the hot anions from pairing. So fast a quench leaves more disorder than a real glass has, and the composition may really crystallise or unmix. VASP then calculated the cells in r²SCAN+rVV10 at one k-point, without spin. A cell counts as relaxed if no force is over 0.15 eV/Å. A learned potential proposes how the ions follow a strain or a field, and directions in which it slides are pinned. That can leave one cell's modulus a fifth too high. The moduli are Voigt's averages, an upper bound. Neighbours are counted within 1.32 times the cation's usual distance to its three nearest anions, and their means are over the cations. The mean bond length averages each kind of bond's median. The formation energy is from the elements' crystals and molecules, whose runs had their own cutoff and k-meshes, with no correction. The electrons' responses are plain r²SCAN's. The spectrum is of independent electrons on a finer mesh, with the empty bands raised by HSE06's shift. Tauc's line is fitted where α is 30,000 to 200,000 per cm, and no gap is given where it ends well below the cells' lowest transitions. The index is at 633 nm, from ε∞ in a finite field, with that spectrum's dispersion.", "check_against_measurements": {"summary": "Against measurements on dense films and bulk glasses of oxides and oxynitrides, this method's mean error, and its root-mean-square error in a change, were: density 1% low and 5% (45 cases); Young's modulus 18% low and 21% (29 cases); index 1% high and 3% (34 cases); dielectric constant κ 3% low and 37% (76 cases); Tauc gap 13% low and 23% (31 cases, and 1 with no value). Over amorphous materials of all sorts, they were 1% high and 2% for 50 bond lengths, and 1% high and 13% for 53 coordination numbers. No formation energy or thermal conductivity was compared.", "properties": {"density": {"bar": "met", "least_change_taken_as_resolved": "12%"}, "Young's modulus": {"bar": "missed, with an error in a change of 21% (23% among films), against a bar of 11% and 64% for predicting no change", "least_change_taken_as_resolved": "26%"}, "refractive index": {"bar": "missed, with an error in a change of 4.1% among films, against a bar of 3.5% and 19% for predicting no change", "least_change_taken_as_resolved": "7%"}, "dielectric constant κ": {"bar": "missed, with an error in a change of 37% (45% among films), against a bar of 15% and 90% for predicting no change", "least_change_taken_as_resolved": "57%"}, "Tauc gap": {"bar": "missed, with an error in a change of 23%, against a bar of 9% and 39% for predicting no change", "least_change_taken_as_resolved": "26%"}, "mean bond length": {"bar": "missed, with an error in a change of 2.7% among films, against a bar of 2% and 22% for predicting no change", "least_change_taken_as_resolved": "4%"}, "mean coordination number": {"bar": "missed, with an error in a change of 13% (15% among films), against a bar of 10% and 69% for predicting no change", "least_change_taken_as_resolved": "17%"}}}, "caution": "Some of these results are doubtful; see the notes after them.", "density_g_per_cm3": {"mean": 2.289, "standard_error": 0.028, "cells": 6}, "youngs_modulus_gpa": {"mean": 79.793, "standard_error": 3.824, "cells": 6}, "refractive_index": {"mean": 1.535, "standard_error": 0.005, "cells": 4}, "static_dielectric_constant": {"mean": 4.358, "standard_error": 0.116, "cells": 4}, "tauc_gap_ev": {"mean": 6.104, "standard_error": 0.16, "cells": 4}, "mean_coordination": {"mean": 3.864, "standard_error": 0.015, "cells": 6}, "mean_bond_length_angstrom": {"mean": 1.636, "standard_error": 0.001, "cells": 6}, "formation_energy_ev_per_atom": {"mean": -2.562, "standard_error": 0.011, "cells": 6}, "reuss_lower_bound_on_youngs_modulus_gpa": 72.761, "neighbours": {"Al": {"N": {"number": 0.852, "median_distance_angstrom": 1.863}, "O": {"number": 3.148, "median_distance_angstrom": 1.751}}, "B": {"N": {"number": 0.893, "median_distance_angstrom": 1.466}, "O": {"number": 2.036, "median_distance_angstrom": 1.369}}, "N": {"Al": {"number": 0.377, "median_distance_angstrom": 1.863}, "B": {"number": 0.41, "median_distance_angstrom": 1.466}, "Si": {"number": 2.164, "median_distance_angstrom": 1.718}}, "O": {"Al": {"number": 0.265, "median_distance_angstrom": 1.751}, "B": {"number": 0.178, "median_distance_angstrom": 1.369}, "Si": {"number": 1.645, "median_distance_angstrom": 1.625}}, "Si": {"N": {"number": 0.8, "median_distance_angstrom": 1.718}, "O": {"number": 3.2, "median_distance_angstrom": 1.625}}}, "spectrum": {"note": "Near and below the gap it includes the defect states that so fast a quench leaves.", "photon_energy_ev": [5.1, 5.6, 6.1, 6.6, 7.1, 7.6, 8.1, 8.6, 9.1], "epsilon_2": [0.001, 0.006, 0.029, 0.077, 0.19, 0.405, 0.518, 0.743, 1.078]}, "notes_on_the_results": {"known_limit": "Over the 6 cells of amorphous Si₇₅B₁₃Al₁₂ oxynitride with 16% N, 2 of the 28 B atoms have only two neighbours. The learned potential's fast quench often leaves such atoms, so boron's coordination here, and the properties that depend on it, needn't be a real glass's.", "remarks": ["HSE06's highest filled and lowest empty levels at Γ, which may be a defect's, lie 5.62, 4.93, 5.01, 5.70 eV apart in the cells. It puts the six levels on each side of the gap 1.01 eV further apart, on average, than r²SCAN does.", "Tauc's line is fitted to the cells' mean r²SCAN spectrum of independent electrons, raised by that much, where α is 30,000 to 200,000 cm⁻¹. α first reaches 10,000 cm⁻¹ at 6.30 eV and 100,000 cm⁻¹ at 8.00 eV.", "The cells' own indices are 1.526, 1.550, 1.532, 1.534, and those cells' mean density is 2.257 g/cm³."]}, "run_times": ["melt and quench on the learned potential PET-MAD-S 1.6 (with VASP's single points, to correct its pressure), 6 runs (99 to 101 atoms): 3,178 to 6,592 s each on 4 vCPUs (AMD EPYC, Intel Xeon).", "r²SCAN+rVV10 relaxation in VASP, 6 runs (99 to 101 atoms): 272 to 423 s each on 16 vCPUs (AMD EPYC, Intel Xeon).", "r²SCAN response to a field in VASP, 4 runs (99 to 101 atoms): 1,083 to 1,813 s each on 16 vCPUs (AMD EPYC).", "r²SCAN response to a field in VASP (again, by damped steps, as the Born charges had missed their sum rule), 3 runs (99 to 101 atoms): 1,063 to 1,658 s each on 16 vCPUs (AMD EPYC, Intel Xeon).", "r²SCAN+rVV10 force constants in VASP, 4 runs (99 to 101 atoms): 522 to 909 s each on 16 vCPUs (AMD EPYC, Intel Xeon).", "r²SCAN+rVV10 elastic constants in VASP, 6 runs (99 to 101 atoms): 687 to 1,171 s each on 16 vCPUs (AMD EPYC, Intel Xeon).", "HSE06 levels in VASP, 4 runs (99 to 101 atoms): 132 to 176 s each on 16 vCPUs (AMD EPYC, Intel Xeon).", "r²SCAN optical spectrum in VASP, 4 runs (99 to 101 atoms): 367 to 577 s each on 16 vCPUs (AMD EPYC, Intel Xeon)."]}